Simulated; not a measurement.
{"formula": "Lu2Ge2O7", "space_group": "C2/m", "property": "Seebeck coefficient against doping and temperature", "of": {"carriers": "electrons"}, "method": {"name": "Boltzmann equation at a constant relaxation time, on r²SCAN's bands with spin–orbit coupling", "program": "The DFT code and BoltzTraP2 26.3.1", "known_error": "In our only tests with gaps over 1 eV in r²SCAN, on three oxides and TiCoSb, whose gaps reach 2.2 eV, it fell short of all 14 measured coefficients, typically by a third."}, "notes": ["BoltzTraP2 interpolated the bands from 188 k-points that symmetry leaves distinct, and misses further points near the edges by about 1 meV.", "Each mass is that of one parabolic band with as many electrons and the same conductivity or Seebeck coefficient.", "The values without an axis are for grains of all orientations side by side. In so low a symmetry the axes are the conductivity's principal ones, which are found anew at each doping and temperature.", "While one sign of carrier conducts, the coefficient depends on how the relaxation time changes with energy, and not on its length. The second set of values has scattering in proportion to the density of states, which in doped crystals missed measurements by more, nearly always falling short, and sometimes had the wrong sign.", "The highest power factor is sought among the dopings of 10¹⁷ to 10²¹ per cm³ that give the coefficient the carriers' own sign, and leave the Fermi level within 0.5 eV of the gap.", "Doping only moves the Fermi level in the static crystal's bands, which is crude at 10²¹ per cm³. Phonon drag and polarons are left out, and whether the crystal can be so doped or so heated isn't calculated.", "The remaining notes are on the crystal's structure and ground state.", "The gap in r²SCAN is typically 20 to 30% too narrow, by our tests."], "caution": "Some of these results are doubtful; see the notes after them.", "values": {"net_doping_per_cm3": [1e+18, 1e+19, 1e+20, 1e+21], "seebeck_coefficient_microvolt_per_K": {"300 K": [-380, -192, -58, null], "600 K": [-470, -276, -108, null], "900 K": [-524, -328, -148, null]}, "seebeck_coefficient_with_scattering_by_density_of_states_microvolt_per_K": {"300 K": [-331, -150, -36, null], "600 K": [-421, -229, -72, null], "900 K": [-473, -278, -105, null]}, "seebeck_coefficient_by_axis_microvolt_per_K": {"best conducting": {"300 K": [-380, -192, -58, null], "600 K": [-470, -276, -108, null], "900 K": [-524, -328, -148, null]}, "second": {"300 K": [-380, -192, -58, null], "600 K": [-470, -276, -108, null], "900 K": [-524, -328, -148, null]}, "third": {"300 K": [-380, -192, -58, null], "600 K": [-471, -276, -108, null], "900 K": [-524, -328, -148, null]}}, "conductivity_over_relaxation_time_1e18_per_ohm_m_s": {"300 K": [0.067, 0.66, 6.3, null], "600 K": [0.065, 0.64, 6.2, null], "900 K": [0.063, 0.62, 6.0, null]}, "conductivity_over_relaxation_time_by_axis_1e18_per_ohm_m_s": {"best conducting": {"300 K": [0.074, 0.73, 6.9, null], "600 K": [0.071, 0.71, 6.8, null], "900 K": [0.069, 0.69, 6.6, null]}, "second": {"300 K": [0.064, 0.63, 6.0, null], "600 K": [0.062, 0.61, 5.9, null], "900 K": [0.06, 0.59, 5.7, null]}, "third": {"300 K": [0.063, 0.63, 5.9, null], "600 K": [0.061, 0.61, 5.8, null], "900 K": [0.059, 0.59, 5.7, null]}}, "fermi_level_above_the_conduction_band_bottom_eV": {"300 K": [-0.05, 0.02, 0.18, null], "600 K": [-0.15, -0.02, 0.17, null], "900 K": [-0.28, -0.09, 0.15, null]}, "conductivity_mass_in_electron_masses": {"300 K": [0.42, 0.42, 0.45, null], "600 K": [0.44, 0.44, 0.46, null], "900 K": [0.45, 0.45, 0.47, null]}, "seebeck_mass_in_electron_masses": {"300 K": [0.41, 0.41, 0.42, null], "600 K": [0.42, 0.42, 0.43, null], "900 K": [0.42, 0.42, 0.43, null]}, "highest_power_factor_over_relaxation_time_1e10_W_per_m_K2_s": {"300 K": 2.7, "600 K": 7.4, "900 K": 13}, "doping_at_that_power_factor_per_cm3": {"300 K": 2e+19, "600 K": 7e+19, "900 K": 1e+20}, "seebeck_coefficient_at_that_power_factor_microvolt_per_K": {"300 K": -130, "600 K": -134, "900 K": -135}, "gap_of_these_bands_eV": 4.41}, "structure": {"cell": {"a": 6.862, "b": 8.99, "c": 4.953, "beta": 102.37}, "sites": [["Lu", "4g", 0, 0.3071, 0], ["Ge", "4i", 0.231, 0, 0.4084], ["O", "2c", 0, 0, 0.5], ["O", "4i", 0.4023, 0, 0.7252], ["O", "8j", 0.2398, 0.1606, 0.211]], "relaxed_in": "r²SCAN", "starting_structure": "a calculated one from the Alexandria database"}, "ground_state": {"method": "r²SCAN", "program": "dft", "energy_above_hull_meV_per_atom": 28, "magnetic_order": "none"}, "notes_on_the_results": {"notes": ["The bands have a gap of 4.41 eV, against a gap of 4.50 eV without spin–orbit coupling.", "Within 0.3 eV of their bottom, the conduction bands have minima at Γ (one valley).", "A null Seebeck coefficient at one doping is where the Fermi level would lie over 0.5 eV beyond the gap, which wasn't calculated.", "The remaining notes are on the crystal's structure and ground state.", "The crystal lies 28 meV per atom above another structure of this formula, one built by analogy with a form of Ho₂Ge₂O₇, in space group Fd-3m.", "Another structure of this formula, a measured one (COD 1563634) in space group P4_12_12, lies 9 meV per atom below the crystal."]}, "run_times": {"this_property": ["r²SCAN+SOC single point with band energies, 3 runs (11 atoms, 75 k-points): from 12 s (bands at 46 k-points) to 20 s (bands at 81 k-points) on 16 vCPUs (AMD EPYC), summing to 51 s.", "BoltzTraP2, band interpolation and Boltzmann transport (11 atoms, 15 bands, 188 irreducible k-points): 10 s on 4 vCPUs (AMD EPYC).", "BoltzTraP2, band interpolation and search for valleys (11 atoms, 15 bands, 188 irreducible k-points): 4 s on 4 vCPUs (AMD EPYC).", "Together these used 15 vCPU-minutes."]}}